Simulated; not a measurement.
{"formula": "PtIr2Te6", "space_group": "C2/m", "property": "band gap", "method": {"name": "HSE06, without phonons or spin–orbit coupling, but for the values that name the coupling", "program": "dft", "known_error": "In our tests HSE06 closed several narrow gaps, of up to 0.3 eV, and an optical one of 0.75 eV. A zero can also be false where the real crystal has a lower symmetry."}, "notes": ["The calculation keeps the crystal's symmetry, so it could miss a gap that needs orbitals or charges to order, or atoms to pair."], "values": {"band_gap_eV": 0.0, "band_gap_with_spin_orbit_eV": 0.0}, "structure": {"cell": {"a": 20.03, "b": 4.039, "c": 5.471, "beta": 91.25}, "sites": [["Pt", "2a", 0, 0, 0], ["Ir", "4i", 0.34, 0, 0.5035], ["Te", "4i", 0.1223, 0, 0.2143], ["Te", "4i", 0.2204, 0, 0.7363], ["Te", "4i", 0.4544, 0, 0.2841]], "relaxed_in": "r²SCAN+rVV10", "starting_structure": "a calculated one from the Open Quantum Materials Database"}, "ground_state": {"method": "r²SCAN+rVV10", "program": "dft", "energy_above_hull_meV_per_atom": 66, "band_gap_eV": 0.0, "band_gap_with_spin_orbit_eV": 0.0, "magnetic_order": "none"}, "notes_on_the_results": {"notes": ["When HSE06 is made self-consistent with spin–orbit coupling, there is still no gap."]}, "run_times": {"this_property": ["HSE06 single point with band energies (9 atoms, 64 k-points, bands at 9 k-points): 26 s on 16 vCPUs (AMD EPYC).", "HSE06 single point (9 atoms, 64 k-points): 20 s on 16 vCPUs (AMD EPYC).", "r²SCAN+SOC single point with band energies (9 atoms, 120 k-points, with a search for the band edges over many further k-points): 39 s on 16 vCPUs (AMD EPYC).", "HSE06+SOC single point with band energies (9 atoms, 64 k-points, bands at 5 k-points): 2.7 min on 32 vCPUs (AMD EPYC).", "r²SCAN single point (9 atoms, 48 k-points): 10 s on 4 vCPUs (AMD EPYC).", "r²SCAN single point (9 atoms, 400 k-points): 9 s on 16 vCPUs (AMD EPYC).", "r²SCAN single point with band energies (9 atoms, 200 k-points, bands at 264 k-points): 21 s on 16 vCPUs (AMD EPYC).", "Together these used 2.0 vCPU-hours."]}}